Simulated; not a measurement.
{"formula": "WFePd6", "space_group": "P4/mmm", "property": "magnetocrystalline anisotropy and orbital moments", "method": {"name": "r²SCAN with spin–orbit coupling, in the projected form, by second variation, summed by tetrahedra", "program": "dft", "known_error": "On 20 ferromagnetic metals in our tests, given their measured structures and orders, it had the measured easy direction for 16 and the anisotropy constant within a factor of two for 10, but another order can reverse its sign. r²SCAN has no unique form for spins that can tilt. On 60 random magnets with small cells, in the DFT code but with smearing, older PAW data and coarser k-meshes, the spin–orbit part in its multicollinear form, which we trust less, differed from the projected form's by a median of 21%, and had the other sign for 6. In the projected form, second variation came within 10% of self-consistent runs for 56 of the 58 of those that had both."}, "notes": ["In the calculated order, spins are opposed in half of the Fe–Fe pairs at 3.88 Å and in all at 5.49 Å. The real crystal's pattern can be another.", "The anisotropy is for 0 K, and includes the dipolar energy. We haven't tested the orbital moments against measurements.", "An element's sites are numbered as they come in the structure.", "The remaining notes are on the crystal's structure and ground state.", "r²SCAN puts the magnetic metals Cr, Fe and Co too low in energy beside many of their compounds, so one that has been made can seem unstable, most of all where that element is among its competing phases.", "r²SCAN can give a metal moments that are too large, or that the real one lacks, and can choose the wrong order."], "caution": "Some of these results are doubtful; see the notes after them.", "values": {"anisotropy_constant_MJ_per_m3": 0.022, "anisotropy_energy_meV_per_magnetic_atom": 0.016, "easy_axis": "b", "hard_axis": "a", "direction_is_clear_of_the_k_point_error": false, "orbital_moments_μB": {"spins along b": {"W": -0.043, "Fe": 0.068, "Pd3": 0.0}, "spins along c": {"W": -0.012, "Fe": 0.039, "Pd3": 0.004}}}, "structure": {"cell": {"a": 3.884, "c": 7.778}, "sites": [["W", "1a", 0, 0, 0], ["Fe", "1b", 0, 0, 0.5], ["Pd", "1c", 0.5, 0.5, 0], ["Pd", "1d", 0.5, 0.5, 0.5], ["Pd", "4i", 0, 0.5, 0.2454]], "relaxed_in": "r²SCAN", "starting_structure": "a calculated one from the Alexandria database"}, "ground_state": {"method": "r²SCAN", "program": "dft", "energy_above_hull_meV_per_atom": 59, "magnetic_order": "antiferromagnetic"}, "notes_on_the_results": {"notes": ["Spin–orbit coupling is added to the collinear state by second variation. In r²SCAN the spin moments within atomic spheres are W ±0.13; Fe ±3.48; Pd3 ±0.03 and 0.00 μB.", "The easiest direction comes out as b. Spins along c cost 0.016 meV per magnetic atom more, and along a, the hardest, 0.494. The barrier between the first two is K = 0.022 MJ/m³, to within about 0.038 from the k-points and how they are summed. K is too near its error, so which direction is easier isn't settled. The order has less symmetry than the crystal, and this is for the domain whose spins are reversed by the shortest step along b and kept by that along a.", "In meV per magnetic atom, the energy along c less that along b is made of +0.109 from spin–orbit coupling in second variation with smearing, −0.055 from removing the smearing and −0.037 from the dipolar fields between the atoms (without a sample's shape). Half the change in each element's spin–orbit energy is W −0.242, Fe +0.615, Pd −0.212. That splits what two elements cause together equally between them, and would add up to the first part if second order were exact. The shares leave out what removing the smearing adds, so they are at best a rough guide to which element causes the anisotropy.", "Orbital moments are means over a site's atoms, projected on orthogonalised (Löwdin) atomic orbitals, in second variation, and positive where parallel to the atom's spin.", "The elements' parts nearly cancel, so second variation may be far off a self-consistent result.", "The dipolar part is summed over the spin density of the run without spin–orbit coupling. It leaves out each atom's field on itself, taking an atom to be all the points that lie nearest to it.", "In its projected form, r²SCAN sees the spin density only along the direction that is being tested, so a tilt of the spins away from that direction has no exchange field.", "The finest k-mesh has 2,000 points. The directions' energies are summed on it by tetrahedra, which have no smearing but converge more slowly with the k-mesh. The density, the spin and orbital moments and the elements' shares have a Gaussian smearing of 0.1 eV. The PAW data and the cutoff, of 561 eV, are the defaults of the DFT code.", "The remaining notes are on the crystal's structure and ground state.", "In its magnetic order, a distortion strains the crystal by up to 0.6%, which is averaged out in the structure that is given."]}, "run_times": {"this_property": ["r²SCAN single point (16 atoms, 250 k-points, spin-polarised): 56 s on 8 vCPUs (Intel Xeon).", "NumPy and SciPy, dipolar sum over the spin density: 7 s on 8 vCPUs (Intel Xeon).", "r²SCAN single point with force-theorem magnetic anisotropy, continued from the converged state (16 atoms, 250 k-points, 2,000-point k-mesh for the non-self-consistent bands, spin-polarised): 11 min on 8 vCPUs (Intel Xeon).", "Together these used 94 vCPU-minutes."]}}